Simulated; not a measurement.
{"formula": "Li2BaMg2Si2", "space_group": "R-3m", "property": "surface energy and work function", "of": {"face": "(0 1 -1 2)", "termination": "half a plane of Ba, with Li at 0.53 Å beneath it as cut"}, "method": {"name": "r²SCAN on a slab", "program": "dft", "known_error": "In our r²SCAN tests, work functions were 0.2 eV too low on average and up to 0.7 (37 faces of 16 crystals), and five elements' mean surface energies within 21% of measurement; compounds' are untested."}, "notes": ["The surface stress is rough: in our test on one face of a metal, it went from 0.8 to 1.9 N/m with the mesh and the thickness.", "The cut leaves half of one plane on each side, and a face that ends in a whole plane can have very different values.", "The cut breaks 9.6 Li–Mg (2.82 Å), 7.2 Ba–Si (3.57 Å), 7.2 Li–Ba (3.66 Å), 4.8 Li–Si (2.64 Å), 4.8 Mg–Si (2.87 Å), 2.4 Ba–Mg (3.55 Å) and 2.4 Mg–Mg (3.09 Å) bonds per nm², for the two new faces together.", "The slab is bare and stoichiometric. A learned potential (PET-OMat) chose its cut and starting positions, from which r²SCAN relaxed it. A reconstruction may have been missed, and no other thickness was tried."], "caution": "Some of these results are doubtful; see the notes after them.", "structure": {"cell": {"a": 4.567, "c": 26.178}, "sites": [["Li", "6c", 0, 0, 0.4303], ["Ba", "3a", 0, 0, 0], ["Mg", "6c", 0, 0, 0.1357], ["Si", "6c", 0, 0, 0.2413]], "relaxed_in": "r²SCAN", "starting_structure": "a measured one from the Crystallography Open Database", "slab": {"atoms": 56, "thickness_A": 15.1, "surface_cell": {"a": 9.12, "b": 9.13, "gamma": 90.0}}}, "values": {"surface_energy_J_per_m2": 0.71, "work_function_eV": null, "tensile_surface_stress_averaged_over_directions_N_per_m": 0.5, "outer_atoms_move_out_from_slab_middle_A": {"Ba": -0.27}}, "ground_state": {"method": "r²SCAN", "program": "dft", "energy_above_hull_meV_per_atom": 0, "magnetic_order": "none"}, "notes_on_the_results": {"notes": ["Those differ slightly, which adds to the error of any difference between the runs, and can by itself fail a check.", "The crystal has next to no gap, but the slab has one of 0.28 eV, and its Fermi level is taken at the middle of that. So its levels are unreliable, and aren't given as values.", "Another cut of this face gives 0.87 J/m², as the mean of its two sides.", "The remaining notes are on the crystal's structure and ground state.", "The ground state's bands, in r²SCAN, touch or overlap only slightly, and that functional can close a real gap."]}, "run_times": {"this_property": ["The learned potential PET-OMat, first guess at the structure, which DFT may not use (7 atoms): 16 s on 4 vCPUs (Intel Xeon).", "The learned potential PET-OMat, screening and relaxations of candidate slabs, 3 runs (at most 112 atoms): from 22 s (1 face) to 3.6 min (14 faces) on 16 vCPUs (Intel Xeon), summing to 4.8 min.", "r²SCAN relaxation in a fixed cell, 4 runs (cell with vacuum): from 30 s (28 atoms, 32 k-points, 4 steps) to 45 s (56 atoms, 16 k-points, 5 steps) on 16 vCPUs (Intel Xeon), summing to 2.6 min.", "r²SCAN single point, 5 runs: from 27 s (14 atoms, 648 k-points) to 76 s (28 atoms, 72 k-points, cell with vacuum) on 16 vCPUs (Intel Xeon), summing to 4.7 min.", "r²SCAN single point, 2 runs (7 atoms): 77 s (1,224 k-points) and 81 s (1,296 k-points) on 4 vCPUs (Intel Xeon).", "r²SCAN single point with band energies, 2 runs (cell with vacuum): 52 s (56 atoms, 36 k-points, bands at 12 k-points) and 2.2 min (28 atoms, 72 k-points, bands at 18 k-points) on 16 vCPUs.", "r²SCAN single point (28 atoms, 84 k-points, cell with vacuum): 50 s on 16 vCPUs (Intel Xeon).", "Together these used 4.5 vCPU-hours.", "These runs were for 4 cuts of its faces together."]}}